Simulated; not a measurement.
{"formula": "Rb2NaHoF6", "space_group": "I4/m", "property": "point defect", "of": {"defect": "Na on Rb's site"}, "method": {"name": "HSE06 supercell at one k-point, with the atoms held where r²SCAN left them after a search in PBEsol, and corrected for its size", "program": "VASP 6.6.1, with our DFT code for the band gap and the permittivities, and pydefect 0.10.1 for the correction", "known_error": "This sort of defect wasn't checked systematically, but donors' levels deeper than 0.1 eV were 0.3 eV from measured ones on average, and anion vacancies' 0.5 eV; it binds localised holes less deeply than our study in r²SCAN, by up to 2 eV in the widest gaps."}, "notes": ["Charges from +2 to −2 were calculated, in a supercell of 60 atoms whose images lie 10.8 Å apart. There, at one mean-value k-point, away from Γ, VASP relaxed 21 defect structures with PBEsol, and then, with r²SCAN, the best at each charge that the defect held. A relaxation stops, often at its first step in the second functional, once it is predicted to gain under 4 meV more in the first or 8 meV in the second, and that gain is counted. One that runs out of steps may have up to 50 meV left. The size correction (after Kumagai and Oba) uses a static permittivity of 8.1 to 9.1 by axis.", "An electron that might trap itself beside it wasn't sought. Only the nearest neighbours are listed, so longer bonds may be left out.", "The remaining notes are on the crystal's structure and ground state.", "Ho is calculated as trivalent, with its 4f electrons held in the core, so their moment and levels are left out. Its PAW file is pslibrary's, regenerated with an added f projector that was set by agreement with VASP.", "The gap in r²SCAN is usually too narrow, but the 4f levels that are left out, above all Pr's and Tb's, can really lie inside a wide gap, and make the real one narrower still."], "caution": "Some of these results are doubtful; see the notes after them.", "values": {"host_band_gap_eV": 8.89, "stable_charges": [1, 0, -1], "transition_levels": [{"charges": "+1/0", "above_valence_band_eV": 0.72, "below_conduction_band_eV": 8.17}, {"charges": "0/-1", "above_valence_band_eV": 8.64, "below_conduction_band_eV": 0.25}]}, "structure": {"cell": {"a": 6.21, "c": 8.842}, "sites": [["Rb", "4d", 0, 0.5, 0.25], ["Na", "2a", 0, 0, 0], ["Ho", "2b", 0, 0, 0.5], ["F", "4e", 0, 0, 0.2569], ["F", "8h", 0.2311, 0.2824, 0]], "relaxed_in": "r²SCAN", "starting_structure": "a calculated one from the Materials Project"}, "ground_state": {"method": "r²SCAN", "program": "our DFT code", "energy_above_hull_meV_per_atom": 0, "magnetic_order_without_4f_moments": "none"}, "notes_on_the_results": {"notes": ["VASP then ran HSE06 on four of the defect's structures and on the perfect cell, with the atoms held. Those are the states that were stable in r²SCAN or might become so, and the hybrid hasn't tested any other charge. The valence-band top is the perfect cell's highest level, moved by r²SCAN's step from its k-point to the true top, and the gap of 8.9 eV is HSE06's by our DFT code. The 4f electrons of Ho are held in the core, so any band edge, level or trapping that they would bring is left out.", "As the Fermi level rises through the gap, the defect's charge goes from +1 to 0, then −1. (+1/0) lies 0.72 eV above the valence-band top and 8.17 eV below the conduction-band bottom. (0/−1) lies 8.64 eV above the valence-band top and 0.25 eV below the conduction-band bottom.", "Counting from the valence-band top, the study from r²SCAN's energies, in the same gap, has (+1/0) at 2.12 eV; (0/−1) at 8.57 eV. That study's energy at a charge of +1 isn't plain r²SCAN's, whose self-interaction tends to spread a carrier. The trapped hole's energy is taken from its orbital, as calculated in the same structure without that carrier.", "At a charge of 0, it has 6 F at 2.27 to 3.44 Å, where Rb had 12 F at 2.96 to 3.28 Å (of which 6 F are now 3.17 to 4.11 Å away), and lies 1.0 Å off the site. At a charge of +1, with one unpaired electron and 97% of the atoms' spin on two F, it has 8 F at 2.31 to 3.34 Å, where Rb had 12 F at 2.96 to 3.28 Å (of which 4 F are now 3.41 to 4.00 Å away), and lies 0.8 Å off the site, and one F atom has moved 1.4 Å towards the defect's site. At a charge of −1, with one unpaired electron and 41% of the atoms' spin on one Na and one Ho, it has 4 F at 2.28 to 3.35 Å, where Rb had 12 F at 2.96 to 3.28 Å (of which 8 F are now 3.29 to 4.24 Å away), and lies 0.8 Å off the site.", "With self-interaction taken out, the study in r²SCAN traps a hole 2.12 eV from the valence-band top, at a charge of +1. Methods can differ by half an eV or more on such a carrier, even on one structure.", "HSE06 often makes so wide a gap too narrow, by a few tenths of an eV or, in the widest, by over 2 eV, so levels may lie further from one edge or both than is given, and one just inside the true gap may be missed."]}, "run_times": {"this_property": ["Our DFT code, r²SCAN single point (10 atoms, 4×4×4 k-mesh): 11 s on 4 vCPUs (Intel Xeon).", "Our DFT code, HSE06 single point with band energies (10 atoms, 3×3×3 k-mesh, bands at 3 k-points): 26 s on 16 vCPUs (Intel Xeon).", "Our DFT code, r²SCAN single point with band energies (10 atoms, 5×5×5 k-mesh, bands at 4 k-points): 11 s on 4 vCPUs (Intel Xeon).", "Our DFT code, r²SCAN DFPT Γ-point phonons, permittivity and Born charges with their ground state (10 atoms, 4×4×4 k-mesh): 1.8 min on 16 vCPUs (AMD EPYC).", "pydefect, finite-size charge corrections, 39 runs: 2 to 4 s each on 4 vCPUs, summing to 93 s.", "Its runs, timed or not, include those on the perfect crystal, and the semilocal search for the defect's structures."]}}